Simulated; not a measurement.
{"formula": "Pd6BAs2", "space_group": "P2_1/c", "property": "orbital make-up of the electronic states", "method": {"name": "r²SCAN, with Löwdin's projections of the states", "program": "our DFT code", "known_error": "In our tests on 61 crystals, our DFT code and VASP agreed within 0.05 eV on a centre and 1 point on a share nine times in ten, but another choice of orbitals often changes a share by 10 to 60% of itself, and typically moves a centre by 0.1 eV, or by 0.3 for an early metal's d and 0.7 for a metal's p."}, "notes": ["Our DFT code projects the states on free atoms' orbitals, made orthogonal by Löwdin's method, and our own script averages over energy, so counts and shares are approximate.", "A shell's centre is the mean energy of the middle 80% of its filled states, over all its element's atoms, and its marks are the means around their 10% and 90% points. Its count includes its share of the bonds, so a formally empty shell has one too.", "Energies are from the Fermi level, and states are counted down to −12 eV, or −17 for B 2p, As 4s and As 4p. A shell may have gaps between its marks, so its centre is a mean and needn't be a level. Weight in a distant band can pull a mark far out, and the centre too.", "Densities of states are of both spins, and are converged to about 5%, except beside narrow peaks and in dips. Those at the Fermi level are averaged over about 0.1 eV, so beside a steep edge they take in its tail.", "The rest of the states lies in shells that aren't named, such as most elements' outer s, or in no orbital, as between the atoms. Most metals' empty p shells aren't projected on, so their neighbours' counts and shares take in part of that weight."], "values": {"filled_shells": {"Pd 4d": {"electrons_per_atom": 9.2, "centre_eV": -3.42, "lower_mark_eV": -5.7, "upper_mark_eV": -1.6}, "B 2p": {"electrons_per_atom": 2.2, "centre_eV": -5.42, "lower_mark_eV": -6.8, "upper_mark_eV": -1.8}, "As 4s": {"electrons_per_atom": 1.6, "centre_eV": -11.93, "lower_mark_eV": -13.0, "upper_mark_eV": -3.8}, "As 4p": {"electrons_per_atom": 3.4, "centre_eV": -4.69, "lower_mark_eV": -6.7, "upper_mark_eV": -0.8}}, "states_at_the_fermi_level_per_eV_per_atom": 0.38, "mean_states_per_eV_per_atom_in_ranges_from_the_fermi_level": {"−1.5 to 0 eV": 0.45, "−0.3 to 0 eV": 0.36, "0 to 0.3 eV": 0.37, "0 to 1.5 eV": 0.35}, "shares_at_the_fermi_level_percent": {"Pd 4d": 47, "As 4p": 27, "As 4s": 6, "B 2p": 5, "the rest": 15}, "states_at_the_fermi_level_per_eV_per_atom_of_its_element": {"Pd 4d": 0.27, "B 2p": 0.19, "As 4s": 0.11, "As 4p": 0.46}}, "structure": {"cell": {"a": 5.495, "b": 6.713, "c": 8.973, "beta": 125.6}, "sites": [["Pd", "4e", 0.1883, 0.0234, 0.2788], ["Pd", "4e", 0.2347, 0.7248, 0.0597], ["Pd", "4e", 0.3619, 0.1669, 0.0451], ["B", "2a", 0, 0, 0], ["As", "4e", 0.2568, 0.0931, 0.7289]], "relaxed_in": "r²SCAN", "starting_structure": "a calculated one from the Alexandria database"}, "ground_state": {"method": "r²SCAN", "program": "our DFT code", "energy_above_hull_meV_per_atom": 87, "magnetic_order": "none"}, "notes_on_the_results": {"notes": ["Within 1.5 eV of the Fermi level the density of states, per eV and atom and averaged over about 0.1 eV, is highest (0.60) at the lower end of that range. Within 1.5 eV of the Fermi level it is lowest (0.27) at +1.45 eV."]}, "run_times": {"this_property": ["Our DFT code, r²SCAN single point with density of states (18 atoms, 210 k-points, 1,080-point k-mesh for the density of states): 2.0 min on 16 vCPUs (Intel Xeon)."]}}